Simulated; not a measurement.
{"formula": "FrK4H5", "space_group": "C2/m", "property": "lattice thermal conductivity", "of": {"temperature_K": 300}, "method": {"name": "the phonons' Boltzmann equation with three-phonon, four-phonon and isotope scattering, and wave-like tunnelling between branches, on forces from r²SCAN+rVV10", "program": "The DFT code, phono3py 4.13 and FourPhonon 1.3, with our own scripts for the force constants", "known_error": "In our tests near 300 K, some in PBEsol, crystals that were too anharmonic for this method or had imaginary modes came out at 0.3 to 4 times the measured value."}, "notes": ["The crystal is taken as perfectly ordered, and any mixing of its elements on one kind of site, as in a solid solution, would usually lower the conductivity, and greatly if their masses differ widely.", "An element's sites are numbered in the order in which the structure lists them.", "Fr is taken as one isotope, and the defects that radioactive decay leaves in a real crystal, which lower its conductivity, are left out.", "Wavevectors q are in the reciprocal axes of the conventional cell.", "The vibrations are calculated without spin–orbit coupling, which can shift them with such heavy atoms.", "The remaining notes are on the crystal's structure and ground state.", "Nearly all the compounds of Fr from which the hull is built are copies of like elements' compounds, so a missing competing phase is likelier than usual.", "The gap in r²SCAN+rVV10 is typically 20 to 30% too narrow, by our tests."], "caution": "Some of these results are doubtful; see the notes after them.", "values": {"conductivity_W_per_m_K": null}, "structure": {"cell": {"a": 13.542, "b": 4.083, "c": 10.101, "beta": 119.25}, "sites": [["Fr", "2a", 0, 0, 0], ["K", "4i", 0.199, 0, 0.7916], ["K", "4i", 0.4003, 0, 0.5931], ["H", "2c", 0, 0, 0.5], ["H", "4i", 0.2078, 0, 0.3184], ["H", "4i", 0.3877, 0, 0.1175]], "relaxed_in": "r²SCAN+rVV10", "starting_structure": "a guess, made by putting other elements into another crystal's structure, with its cell estimated from like compounds, by learned potentials and a fit to DFT's volumes"}, "ground_state": {"method": "r²SCAN+rVV10", "program": "dft", "energy_above_hull_meV_per_atom": 20, "magnetic_order": "none"}, "notes_on_the_results": {"notes": ["The conductivity isn't settled, since at 300 K the calculated widths of its phonons are on average 12.5% of their frequencies, and we trust this perturbation theory only up to 8%. The fitted force constants give no imaginary phonon.", "The solution itself came to 1.17 W/(m K), as a mean over directions. That and the figures below may be far off, and count as no values. In our tests, crystals that were too anharmonic mostly came out at 0.4 to 0.9 times their measured conductivities, but CuI at 4 times. The force constants were fitted to the forces in 142 randomly displaced supercells, with Born charges found by perturbation theory with r²SCAN.", "By direction, the solution came to 1.03 W/(m K) along a, 1.67 along b and 0.91 along c, and its principal values are 0.79, 1.05 and 1.67. The lowest lies 14° from the normal to a and b.", "The heat capacity is 1.30 MJ/(m³ K). In displacements as large as classical thermal motion's, the cubic forces are 27% of the harmonic ones. The strongest bonds set that figure, which says little of a loosely held atom. Over all the modes, most of which carry little heat, the phonons' widths are on average 12.5% of their frequencies. Four-phonon collisions make 12% of the scattering of those that carry the heat.", "Half of the heat is carried by phonons below 29 cm⁻¹, and nine tenths below 109, in a spectrum that reaches 828 and whose widest gap runs from 139 to 328. Half is carried by free paths of over 11 nm, in modes that hold 1.6% of the heat capacity. Half is carried by phonons that are faster than 1.4 km/s, and half by those that live longer than 10 ps. These medians follow whichever modes still carry the heat, so more scattering can raise them. Those figures are of the mean over directions. In the worst one, half of the heat is carried by modes that hold 0.32% of the heat capacity, and the carriers' velocities have a median component that way of 0.97 km/s, and their lifetimes a median of 15 ps. In the best, those are 2.6%, 1.1 km/s and 6.5 ps.", "By frequency, in steps of 20 cm⁻¹ from zero, the shares of the heat are 34, 25, 6, 11, 10, 7 and 4%, with 3% above 140. By branch, counted from the lowest at each wavevector, the first 6 carry 24, 17, 19, 6, 5 and 4%, and the other 24 together 25%.", "These are the 8 modes with the largest shares of the heat on this mesh of 1,050 wavevectors, each with its number of equivalent wavevectors, its frequency, speed and lifetime, and their joint share: branch 1 at q = (1/5, 0, −1/7), ×2, 9 cm⁻¹, 1.6 km/s, 200 ps, 3.2%; branch 1 at q = (0, 1/15, 0), ×2, 9 cm⁻¹, 1.6 km/s, 160 ps, 2.9%; branch 2 at q = (1/5, 1/15, −1/7), ×4, 13 cm⁻¹, 1.5 km/s, 110 ps, 2.9%; branch 2 at q = (0, 0, 1/7), ×2, 10 cm⁻¹, 2.0 km/s, 78 ps, 2.0%; branch 3 at q = (1/5, 0, −1/7), ×2, 17 cm⁻¹, 2.7 km/s, 44 ps, 2.0%; branch 3 at q = (0, 1/15, 0), ×2, 17 cm⁻¹, 2.8 km/s, 36 ps, 1.9%; branch 3 at q = (1/5, 0, 0), ×2, 17 cm⁻¹, 2.9 km/s, 35 ps, 1.9%; branch 3 at q = (0, 1/15, 1/7), ×4, 22 cm⁻¹, 2.3 km/s, 28 ps, 1.7%. The modes nearest Γ also stand for the longer waves that the mesh misses, so their shares, and those of the lowest frequencies, depend on the mesh.", "It would be 14% higher without four-phonon scattering, the same with one isotope of each element, and 2% lower by relaxation times, which treat every collision as resisting the flow. Tunnelling between modes gives 20% of it, or 0.24 W/(m K), which is left out of the shares of the heat above. Our own correction for the longest sound waves, which phono3py's mesh samples poorly, gives 10% of the conductivity. In grains of 100 nm, whose walls scatter every phonon, it is 0.95 W/(m K), or 81% as much. That includes 0.24 W/(m K) of tunnelling, which was calculated again with the walls' scattering added to the modes' widths. Of the heat in those grains, tunnelling aside, half is carried below 48 cm⁻¹ and nine tenths below 116, and the lowest three branches carry 49%. With tunnelling, the conductivity within such a grain is 0.80 W/(m K) along a, 1.40 along b and 0.68 along c. Tunnelling isn't calculated again for the mean values without four-phonon scattering and with one isotope of each element, but is held at 0.24 W/(m K).", "By the fitted force constants, the lowest optical mode at Γ is 38 cm⁻¹, moving the atoms mostly along b, with 58% of its kinetic energy on K (42% on K2 and 16% on K1) and 41% on Fr; and the lowest mode of the waves that double the cell, at q = (0, 0, 1/2), is 21 cm⁻¹, moving the atoms mostly along b, with 94% of its kinetic energy on Fr. Under 40 cm⁻¹ the fit can be off by tens of cm⁻¹, and can hide a weak instability. A mode can be low because its atoms are heavy, so these shares needn't show which atom is held most loosely.", "At 300 K its phonons are strongly damped. Heat then also shifts their frequencies, which is left out, and can change the value by a third or more. Hydrogen's zero-point motion is large, and its effect on the force constants is left out. In our test, r²SCAN gave LiH 1.5 times its measured conductivity, and NaH 3 times a pressed pellet's.", "A separate calculation of its harmonic spectrum, by frozen waves, found no imaginary mode at its own wavevectors."]}, "run_times": {"this_property": ["Drawing of randomly displaced supercells: 1 s on 4 vCPUs (Intel Xeon).", "r²SCAN+rVV10 single point, 122 runs: from 22 s (30 atoms, 12 k-points) to 3.4 min (50 atoms, 2×2×2 k-mesh) on 16 vCPUs (Intel Xeon), summing to 1.7 h.", "r²SCAN+rVV10 single point, 24 runs (30 atoms): from 71 s (8 k-points) to 2.3 min (2×2×2 k-mesh) on 4 vCPUs (Intel Xeon), summing to 39 min.", "r²SCAN DFPT permittivity and Born charges with their ground state (10 atoms, 48 k-points, 96-point k-mesh for the field's response in a reduced basis, 160-point k-mesh for the sum of the electric susceptibility): 74 s on 16 vCPUs (Intel Xeon).", "phono3py and FourPhonon, phonon Boltzmann transport with three-phonon scattering and randomly sampled four-phonon processes, after a fit of force constants to given forces (10 atoms, 1,050 three-phonon q-points): 7.4 min on 16 vCPUs (AMD EPYC).", "Together these used 32 vCPU-hours."]}}